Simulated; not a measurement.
{"material": "amorphous Y₀.₇Si₀.₃O₁.₆₅ on monolayer MoS₂", "family": "amorphous insulators on monolayer channels", "design": {"channel": "MoS2", "host": "Y", "guest": "Si", "share": 0.3, "nitrogen": 0}, "what": "one periodic stack of amorphous Y₀.₇Si₀.₃O₁.₆₅ and monolayer MoS₂, with two interfaces", "formula": "Mo12Y30H8O75S24Si13", "method": "A stack is periodic, with one perfect trigonal prismatic sheet of 12 formula units between the two faces of a film of the insulator. The film was melted and quenched alone by the learned potential PET-MAD, with every mass set to 25 u, and four hydrogens on each face, which extra anions balance (two H₂O in an oxide). Restraints kept it within 21 Å, the anions apart, and each hydrogen on an anion near its face. That potential, with D3's dispersion, laid the sheet on the film and set the stack's height. Then r²SCAN+rVV10 relaxed its atoms for up to about eight steps at Γ, and r²SCAN at one other k-point lined up the sheet and the film's middle by the potentials at their atoms. The insulator's edges are medians over 6 cells of the glass alone, which PET-MAD quenched and r²SCAN relaxed. They are from PBE0 with 1/ε∞ of exact exchange, in one snapshot of PET-MAD's zero-point and 300 K vibrations. The sheet is cut from the 2H crystal, as r²SCAN+rVV10 relaxes that. Its edges are the free sheet's in HSE06, each moved as spin–orbit coupling moves r²SCAN's. The code is our DFT code, but for the crystal, the spin–orbit shifts and the glass's ε∞, which are VASP's.", "check_against_measurements": {"summary": "This method failed its check, against 20 barriers for holes by photoemission on MoS₂ and WS₂ of one or more layers. A change of insulator was 1.31 eV off (root mean square), where 0.5 was allowed and predicting no change gives 1.28. The values were 1.0 eV off, and the worst, one each of TiO₂ and ZnO, 2.5 eV. Three changes of channel on silica were 0.95 eV off, against 0.57. Six conduction edges by internal photoemission were from 0.4 eV too low to 1.4 eV too high. These figures are from before hydrogen was tethered to the anions in the melt. The channel's gap, which the barrier for electrons subtracts, is unchecked, as are the density, the permittivity and the bonds.", "properties": {}}, "caveats": ["The barriers rest on the dipoles of the film's faces, which the potential and the assumed amount of hydrogen set, and the standard errors leave that out. The potential feels no long-range field, and nothing keeps a film unpolarised. So a stack's barriers are for the film's middle, between faces whose own can differ by 2 eV. An insulator that is grown on a sheet may meet it quite differently, and its screening of the sheet's gap isn't included.", "A stack has a gap if r²SCAN gives it over 0.3 eV at its one k-point. The others are averaged in, and the mean is unsound if they are the majority.", "By our own rule, a cell is partly crystallised if its cations' strongest Bragg peak is over half a perfect crystal's. Glassy ones have 0.15 to 0.4 of it, and some lie between.", "The hybrid's gaps of these glasses can miss those of real films by about 2 eV either way. Silica's is 9.9 eV against a measured 8.9 (Afanas'ev and Stesmans, 2000).", "The quick quench leaves defects in some films, such as molecules of water, or silicon with under four anions."], "this_stack": {"electron_barrier_ev": 3.705, "hole_barrier_ev": 0.758, "r2scan_gap_at_one_k_point_ev": 1.101}, "mean_of_all_stacks": {"electron_barrier_ev": 3.145, "hole_barrier_ev": 1.318, "percent_with_a_gap": 100.0}, "partly_crystallised": false, "strongest_bragg_peak_of_the_cations": 0.367, "closest_pair_across_without_hydrogen": {"atoms": "S–O", "angstrom": 2.86}, "hydrogens_on_no_anion": 0, "quench_ps": 14.4, "structure_from_learned_potential": {"lattice_angstrom": [[11.0, 0.0, 0.0], [-5.5, 9.526, 0.0], [0.0, 0.0, 24.282]], "sites_fractional": [["Mo", 0.1689, 0.6399, 0.0671], ["S", 0.8362, 0.3065, 0.0036], ["S", 0.8337, 0.3065, 0.1318], ["Mo", 0.3364, 0.9744, 0.0665], ["S", 0.0021, 0.6399, 0.0029], ["S", 0.0016, 0.6393, 0.1303], ["Mo", 0.171, 0.1406, 0.0684], ["S", 0.8372, 0.8073, 0.0035], ["S", 0.8377, 0.8064, 0.1305], ["Mo", 0.3345, 0.4708, 0.0683], ["S", 0.0041, 0.1406, 0.0046], ["S", 0.0017, 0.1392, 0.1321], ["Mo", 0.5021, 0.8076, 0.0675], ["S", 0.1683, 0.4702, 0.0047], ["S", 0.1696, 0.4744, 0.1318], ["Mo", 0.5028, 0.3068, 0.067], ["S", 0.1696, 0.9753, 0.0031], ["S", 0.1707, 0.9731, 0.1315], ["Mo", 0.6695, 0.639, 0.067], ["S", 0.3358, 0.3062, 0.0038], ["S", 0.3375, 0.3067, 0.1324], ["Mo", 0.8347, 0.9726, 0.0675], ["S", 0.4984, 0.6376, 0.0045], ["S", 0.5021, 0.64, 0.1309], ["Mo", 0.6686, 0.1391, 0.067], ["S", 0.3361, 0.8068, 0.0027], ["S", 0.3354, 0.8085, 0.131], ["Mo", 0.8346, 0.4727, 0.0669], ["S", 0.5036, 0.1411, 0.0023], ["S", 0.5025, 0.1404, 0.1308], ["Mo", 0.0042, 0.8071, 0.0669], ["S", 0.6689, 0.4733, 0.0027], ["S", 0.6683, 0.4727, 0.131], ["Mo", 0.0014, 0.3062, 0.0687], ["S", 0.6682, 0.972, 0.0034], ["S", 0.6689, 0.9737, 0.1317], ["O", 0.2513, 0.5418, 0.3717], ["Si", 0.3863, 0.786, 0.6178], ["O", 0.6377, 0.8071, 0.7533], ["O", 0.8474, 0.7949, 0.3518], ["Si", 0.1114, 0.1548, 0.4164], ["Y", 0.8559, 0.9506, 0.513], ["Y", 0.0406, 0.1095, 0.6379], ["Si", 0.6125, 0.2526, 0.7363], ["O", 0.5341, 0.3314, 0.3882], ["O", 0.9412, 0.5635, 0.4946], ["O", 0.4394, 0.4602, 0.3104], ["O", 0.7514, 0.5277, 0.2745], ["O", 0.0928, 0.0764, 0.5544], ["Y", 0.5353, 0.9548, 0.7553], ["O", 0.9084, 0.4859, 0.6125], ["Y", 0.7888, 0.1393, 0.4004], ["O", 0.1978, 0.0191, 0.657], ["O", 0.8181, 0.9436, 0.6144], ["Y", 0.9162, 0.4892, 0.3021], ["Y", 0.6773, 0.7531, 0.6582], ["O", 0.9468, 0.805, 0.4794], ["O", 0.0887, 0.4127, 0.5291], ["O", 0.6524, 0.1487, 0.6979], ["O", 0.6946, 0.8053, 0.237], ["Y", 0.5391, 0.3319, 0.2962], ["Y", 0.2589, 0.0053, 0.5644], ["Y", 0.4162, 0.6412, 0.8731], ["O", 0.6307, 0.204, 0.58], ["O", 0.6559, 0.358, 0.5002], ["O", 0.522, 0.8863, 0.8522], ["O", 0.7848, 0.6195, 0.6755], ["O", 0.549, 0.1569, 0.7929], ["O", 0.7701, 0.3801, 0.7572], ["Y", 0.4388, 0.392, 0.6477], ["Y", 0.8689, 0.6437, 0.7588], ["O", 0.0213, 0.083, 0.8375], ["O", 0.0307, 0.6224, 0.805], ["Y", 0.396, 0.789, 0.369], ["O", 0.8793, 0.3307, 0.4442], ["Y", 0.6866, 0.0602, 0.6145], ["Y", 0.1898, 0.6683, 0.738], ["Si", 0.134, 0.1424, 0.2989], ["O", 0.6003, 0.7934, 0.5216], ["O", 0.5457, 0.5985, 0.5972], ["O", 0.6464, 0.4329, 0.6041], ["O", 0.8972, 0.8535, 0.7855], ["Si", 0.026, 0.0173, 0.7774], ["O", 0.0524, 0.4422, 0.2524], ["O", 0.4084, 0.5134, 0.4998], ["Y", 0.1183, 0.5412, 0.4469], ["O", 0.0627, 0.7768, 0.7158], ["O", 0.3753, 0.6812, 0.7803], ["O", 0.1257, 0.7876, 0.5494], ["O", 0.6452, 0.7576, 0.8999], ["O", 0.3596, 0.6621, 0.5729], ["O", 0.7569, 0.0915, 0.788], ["O", 0.8195, 0.1211, 0.8958], ["O", 0.5545, 0.0139, 0.4077], ["O", 0.4816, 0.5677, 0.7047], ["O", 0.9875, 0.3602, 0.8267], ["Y", 0.2117, 0.3019, 0.5238], ["O", 0.1557, 0.2673, 0.2596], ["O", 0.0817, 0.4584, 0.7095], ["Si", 0.9712, 0.7089, 0.5243], ["O", 0.3643, 0.7365, 0.2754], ["O", 0.3848, 0.049, 0.49], ["O", 0.7466, 0.0824, 0.5223], ["O", 0.2198, 0.3354, 0.6197], ["O", 0.4661, 0.13, 0.2573], ["O", 0.5279, 0.8437, 0.6572], ["O", 0.994, 0.1022, 0.7296], ["O", 0.0527, 0.7293, 0.2596], ["O", 0.8528, 0.4533, 0.8822], ["Y", 0.0447, 0.2483, 0.8888], ["O", 0.1457, 0.5738, 0.8905], ["O", 0.5624, 0.7282, 0.3715], ["Y", 0.2639, 0.967, 0.2729], ["Y", 0.8502, 0.7612, 0.2638], ["Y", 0.0375, 0.8164, 0.3955], ["O", 0.3131, 0.7457, 0.4524], ["Si", 0.998, 0.5052, 0.8511], ["Si", 0.4855, 0.6398, 0.5433], ["Y", 0.4936, 0.9273, 0.4936], ["O", 0.0565, 0.9831, 0.2725], ["O", 0.4104, 0.2585, 0.5666], ["Y", 0.45, 0.4901, 0.401], ["Si", 0.717, 0.7668, 0.3945], ["O", 0.9849, 0.5968, 0.3832], ["Y", 0.7577, 0.4473, 0.4215], ["O", 0.1731, 0.0237, 0.765], ["O", 0.2789, 0.4056, 0.8814], ["O", 0.1524, 0.0336, 0.422], ["Y", 0.2717, 0.4921, 0.286], ["O", 0.3275, 0.9161, 0.7283], ["Y", 0.385, 0.1051, 0.4062], ["Y", 0.7682, 0.9354, 0.8401], ["O", 0.0449, 0.15, 0.3549], ["Si", 0.8089, 0.5537, 0.6181], ["Y", 0.8495, 0.3236, 0.5314], ["Si", 0.1961, 0.9394, 0.7135], ["Si", 0.5015, 0.6473, 0.7618], ["Si", 0.575, 0.3046, 0.5576], ["O", 0.8542, 0.6801, 0.5733], ["O", 0.0017, 0.1511, 0.4615], ["Y", 0.7372, 0.2336, 0.8479], ["O", 0.9155, 0.2285, 0.6352], ["O", 0.243, 0.6997, 0.6512], ["O", 0.4234, 0.9278, 0.585], ["O", 0.7764, 0.916, 0.4263], ["O", 0.52, 0.5742, 0.8157], ["Y", 0.1156, 0.4744, 0.62], ["Y", 0.9003, 0.26, 0.7262], ["O", 0.2814, 0.1554, 0.3212], ["O", 0.262, 0.8975, 0.3575], ["O", 0.5127, 0.2984, 0.7074], ["O", 0.258, 0.296, 0.4318], ["O", 0.7649, 0.3045, 0.3461], ["O", 0.6847, 0.6183, 0.4235], ["H", 0.0307, 0.3474, 0.2433], ["H", 0.6054, 0.7374, 0.2196], ["H", 0.4542, 0.788, 0.257], ["H", 0.0698, 0.689, 0.2272], ["H", 0.3334, 0.3736, 0.8612], ["H", 0.1359, 0.6211, 0.9224], ["H", 0.6784, 0.6936, 0.908], ["H", 0.5293, 0.9399, 0.8846]]}, "structure_after_r2scan": {"lattice_angstrom": [[11.0, 0.0, 0.0], [-5.5, 9.526, 0.0], [0.0, 0.0, 24.282]], "sites_fractional": [["Mo", 0.199, 0.6155, 0.0732], ["S", 0.8666, 0.2839, 0.0089], ["S", 0.8634, 0.2805, 0.1377], ["Mo", 0.3672, 0.9497, 0.0724], ["S", 0.0314, 0.6157, 0.0093], ["S", 0.0323, 0.6155, 0.1369], ["Mo", 0.1988, 0.1159, 0.0736], ["S", 0.8636, 0.7807, 0.0092], ["S", 0.8652, 0.7824, 0.1373], ["Mo", 0.3647, 0.4467, 0.0738], ["S", 0.0323, 0.1168, 0.0085], ["S", 0.0308, 0.1149, 0.1376], ["Mo", 0.533, 0.7818, 0.0733], ["S", 0.1986, 0.4479, 0.0096], ["S", 0.1995, 0.4497, 0.138], ["Mo", 0.5315, 0.2805, 0.0734], ["S", 0.199, 0.9496, 0.0089], ["S", 0.2007, 0.9492, 0.1376], ["Mo", 0.6973, 0.6136, 0.074], ["S", 0.3651, 0.2812, 0.0091], ["S", 0.3654, 0.2806, 0.1387], ["Mo", 0.8639, 0.9489, 0.0729], ["S", 0.53, 0.6119, 0.01], ["S", 0.5309, 0.6144, 0.1384], ["Mo", 0.6986, 0.1146, 0.072], ["S", 0.3665, 0.7811, 0.0081], ["S", 0.3665, 0.7831, 0.137], ["Mo", 0.8647, 0.4483, 0.0734], ["S", 0.5327, 0.1161, 0.0076], ["S", 0.5328, 0.1144, 0.1374], ["Mo", 0.0322, 0.7827, 0.073], ["S", 0.6979, 0.4481, 0.0093], ["S", 0.6974, 0.4464, 0.1382], ["Mo", 0.0317, 0.2824, 0.0739], ["S", 0.6977, 0.9476, 0.0084], ["S", 0.6983, 0.9493, 0.1376], ["O", 0.246, 0.551, 0.3692], ["Si", 0.3777, 0.794, 0.616], ["O", 0.6265, 0.8164, 0.7513], ["O", 0.846, 0.8057, 0.3502], ["Si", 0.1049, 0.1651, 0.4125], ["Y", 0.848, 0.9607, 0.5107], ["Y", 0.0319, 0.1181, 0.6354], ["Si", 0.6049, 0.2615, 0.7345], ["O", 0.5266, 0.3419, 0.3831], ["O", 0.936, 0.577, 0.4919], ["O", 0.4336, 0.4743, 0.306], ["O", 0.7451, 0.5336, 0.2749], ["O", 0.0845, 0.0869, 0.5518], ["Y", 0.5268, 0.9638, 0.7521], ["O", 0.9005, 0.4947, 0.6106], ["Y", 0.78, 0.1459, 0.403], ["O", 0.1856, 0.025, 0.6561], ["O", 0.8092, 0.9533, 0.611], ["Y", 0.9048, 0.4874, 0.3016], ["Y", 0.6708, 0.7626, 0.6553], ["O", 0.9399, 0.8173, 0.4779], ["O", 0.0812, 0.4214, 0.5272], ["O", 0.6455, 0.1583, 0.6958], ["O", 0.6751, 0.7832, 0.2352], ["Y", 0.5257, 0.3416, 0.2914], ["Y", 0.2508, 0.0163, 0.5633], ["Y", 0.4052, 0.642, 0.8698], ["O", 0.6201, 0.2102, 0.576], ["O", 0.6473, 0.3686, 0.4973], ["O", 0.5071, 0.8873, 0.8479], ["O", 0.7765, 0.6267, 0.6738], ["O", 0.5409, 0.1637, 0.7907], ["O", 0.762, 0.3875, 0.7568], ["Y", 0.4308, 0.4009, 0.6454], ["Y", 0.8595, 0.6483, 0.7573], ["O", 0.0079, 0.0868, 0.8357], ["O", 0.0224, 0.6261, 0.8061], ["Y", 0.3902, 0.8008, 0.3676], ["O", 0.8744, 0.3442, 0.4429], ["Y", 0.6787, 0.0697, 0.6119], ["Y", 0.1803, 0.673, 0.7372], ["Si", 0.1297, 0.1538, 0.2949], ["O", 0.592, 0.8046, 0.5197], ["O", 0.537, 0.6073, 0.5948], ["O", 0.638, 0.4398, 0.6019], ["O", 0.8835, 0.8569, 0.7839], ["Si", 0.0129, 0.0205, 0.7756], ["O", 0.0473, 0.4561, 0.2476], ["O", 0.4011, 0.525, 0.4966], ["Y", 0.1093, 0.5472, 0.4447], ["O", 0.053, 0.7808, 0.715], ["O", 0.3622, 0.6768, 0.779], ["O", 0.1155, 0.7994, 0.5494], ["O", 0.6283, 0.7659, 0.9024], ["O", 0.3513, 0.6717, 0.5704], ["O", 0.7476, 0.0975, 0.7868], ["O", 0.8082, 0.124, 0.8953], ["O", 0.5432, 0.021, 0.4063], ["O", 0.4775, 0.5759, 0.7029], ["O", 0.9776, 0.3625, 0.8248], ["Y", 0.2055, 0.3119, 0.5213], ["O", 0.1507, 0.2786, 0.2551], ["O", 0.0721, 0.4639, 0.7082], ["Si", 0.9627, 0.7198, 0.5229], ["O", 0.3525, 0.7477, 0.2731], ["O", 0.3746, 0.0593, 0.488], ["O", 0.739, 0.094, 0.517], ["O", 0.2119, 0.3438, 0.6174], ["O", 0.451, 0.1421, 0.2465], ["O", 0.5212, 0.853, 0.6544], ["O", 0.9828, 0.1056, 0.7274], ["O", 0.0493, 0.7396, 0.2576], ["O", 0.8474, 0.4528, 0.8844], ["Y", 0.0333, 0.2515, 0.887], ["O", 0.1363, 0.5661, 0.8914], ["O", 0.559, 0.7386, 0.3657], ["Y", 0.2542, 0.9746, 0.2704], ["Y", 0.8502, 0.7655, 0.2632], ["Y", 0.0328, 0.8219, 0.3955], ["O", 0.3022, 0.7551, 0.4498], ["Si", 0.9899, 0.5069, 0.8511], ["Si", 0.4776, 0.6499, 0.541], ["Y", 0.4833, 0.9377, 0.4923], ["O", 0.0521, 0.9945, 0.268], ["O", 0.4018, 0.2686, 0.5638], ["Y", 0.444, 0.5005, 0.3983], ["Si", 0.712, 0.7773, 0.3912], ["O", 0.976, 0.6015, 0.3801], ["Y", 0.7487, 0.4562, 0.4189], ["O", 0.1603, 0.0261, 0.7644], ["O", 0.2725, 0.405, 0.8831], ["O", 0.1432, 0.0419, 0.417], ["Y", 0.263, 0.503, 0.284], ["O", 0.3175, 0.9223, 0.7268], ["Y", 0.3773, 0.1162, 0.4044], ["Y", 0.7538, 0.9381, 0.8381], ["O", 0.0428, 0.1641, 0.3505], ["Si", 0.7999, 0.5613, 0.6162], ["Y", 0.843, 0.3345, 0.5296], ["Si", 0.1852, 0.9445, 0.7123], ["Si", 0.4952, 0.6547, 0.7599], ["Si", 0.5663, 0.3133, 0.5548], ["O", 0.8434, 0.6872, 0.5712], ["O", 0.9938, 0.1612, 0.4571], ["Y", 0.7269, 0.2384, 0.8459], ["O", 0.907, 0.2368, 0.633], ["O", 0.2363, 0.7055, 0.6506], ["O", 0.4123, 0.9359, 0.5835], ["O", 0.7677, 0.9249, 0.4237], ["O", 0.5211, 0.5866, 0.8142], ["Y", 0.1079, 0.4817, 0.6183], ["Y", 0.8922, 0.2656, 0.7247], ["O", 0.2775, 0.167, 0.3171], ["O", 0.2575, 0.909, 0.355], ["O", 0.5056, 0.3075, 0.7055], ["O", 0.2525, 0.3048, 0.4288], ["O", 0.7593, 0.3065, 0.3453], ["O", 0.6775, 0.6284, 0.4206], ["H", 0.0274, 0.3621, 0.2381], ["H", 0.5954, 0.721, 0.2575], ["H", 0.4352, 0.7969, 0.2503], ["H", 0.0797, 0.6891, 0.234], ["H", 0.3247, 0.3681, 0.8643], ["H", 0.1238, 0.6049, 0.9256], ["H", 0.6673, 0.7081, 0.9133], ["H", 0.5107, 0.9416, 0.8796]]}, "definitions": "The barrier for holes is the channel's valence edge less the insulator's, and that for electrons is the insulator's conduction edge less the channel's. By our own rule, the glass's valence edge passes over one filled level for every 20 anions, which in oxides usually puts it 0.2 to 0.7 eV under the highest, and with nitrogen can put it further. Its conduction edge passes over up to as many empty levels that are spread over fewer than ten atoms.", "run_times": ["r²SCAN and HSE06 on the channel in our DFT code, 2 runs (3 to 12 atoms): 8 to 30 s each on 16 vCPUs (AMD EPYC, Intel Xeon).", "melt, quench and vibrations of the glass with PET-MAD, 6 runs (106 atoms): 1,943 to 2,225 s each on 4 vCPUs (AMD EPYC).", "r²SCAN relaxation of the glass in our DFT code, 6 runs (106 atoms): 108 to 1,017 s each on 16 vCPUs (AMD EPYC, Intel Xeon).", "levels of the glass in our DFT code, once with HSE06 and twice with dielectric-dependent PBE0, 6 runs (106 atoms): 289 to 596 s each on 16 vCPUs (AMD EPYC, Intel Xeon).", "melt and quench of the film with PET-MAD, 16 runs (126 atoms): 1,366 to 2,150 s each on 4 vCPUs (AMD EPYC).", "relaxation of the sheet on the film with PET-MAD and D3, 16 runs (162 atoms): 492 to 650 s each on 4 vCPUs (AMD EPYC).", "r²SCAN+rVV10 relaxation of the stack in our DFT code, 16 runs (162 atoms): 65 to 199 s each on 16 vCPUs (AMD EPYC, Intel Xeon)."]}